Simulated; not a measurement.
{"title": "Diffusion of Cr through Hf, as an interstitial", "series": ["Cr in elemental metals, between the sites", "Guests in Hf, between the sites"], "method": "Plane-wave PAW DFT in our DFT code, in a neutral periodic cell of the ideal crystal, of fixed size, at 0 K, with no zero-point energy or spin–orbit coupling. The learned potential PET-MAD-S 1.6 proposed starting structures, and gives none of the values. r²SCAN relaxed them with quicker settings: a 2×2×2 k-mesh, a smearing of 0.2 eV, coarser grids, larger cores for a host's late metals, and plane waves that fade out around 390 eV. r²SCAN's energies are single points at those structures, on a 5×5×5 mesh (interpolated from a coarser one) with that cutoff at 510 eV and a search for lower electronic and magnetic states, and are extrapolated from a smearing of 0.1 eV to none. PBEsol, RPBE and optB86b-vdW gave single points on the coarse mesh, with spin only where r²SCAN has moments and with those structures stretched to each one's own lattice, and take r²SCAN's correction for the mesh.", "search": "The potential found 2 forms and tried 17 paths between them. r²SCAN then made 8 relaxations, screened the saddles that could matter by single points, and made 5 climbing-image elastic bands, from bent starts. No saddle's vibrations were calculated. The search lets the guest push out a host atom that stays near, but adds no other defect to the ideal crystal. This is diffusion through the perfect lattice, while in a real film grain boundaries are often much faster.", "definitions": "The migration barrier is the highest saddle of the lowest path found on which the guest can travel without end, over the defect's lowest form. The highest saddle over the guest's own element is the solution energy plus the barrier. The guest comes from body-centred cubic Cr, begun antiferromagnetic, whose atoms' moments, in μB, are 2.5 in r²SCAN, 0.0 in PBEsol, 1.4 in RPBE and 0.8 in optB86b-vdW. A relaxation volume is by how much the defect would swell the crystal at a fixed shape (which the bulk modulus also assumes), and directions are on the conventional cell's three axes.", "known_errors": "Against measurements, the main method's activation energies, by the lower of both routes, were 24% off on average (0.28 eV, and at worst 56% too low, for Ni in Zr) for 5 fast diffusers in Ti and Zr. Differences between guests in one host were off by 0.26 eV, which is 26% of their mean size, and 6 of the 6 over 0.3 eV had the right sign. That misses our mark for the values. The barrier wasn't checked apart from the other terms. In tests, a final mesh 1.6 times as dense moved 9 barriers by 0.01 eV on average (0.4% of their size, and 0.03 eV at most), and 21 vacancies' formation energies by 0.03 eV on average (1.4% of their size, and 0.13 eV at most). Cells of twice the size moved 14 barriers by 0.09 eV on average (3.0% of their size, and 0.39 eV at most), and 12 vacancies' formation energies by 0.07 eV on average (2.3% of their size, and 0.29 eV at most). VASP in our DFT code's place moved 7 barriers by 0.01 eV on average (0.3% of their size, and 0.02 eV at most), and 4 vacancies' formation energies by 0.01 eV on average (0.3% of their size, and 0.02 eV at most). The search can miss a lower path or form. Of 53 routes that a test searched again, twice as hard and with other potentials, 4 ended with a saddle or a resting form over 0.1 eV lower, and 2 with one that much higher, by up to 23% of the barrier. ", "host": {"name": "Hf", "structure": "hexagonal close-packed", "space_group": "P6_3/mmc (194)", "r²SCAN lattice constants, Å": [3.199, 3.199, 5.047], "r²SCAN bulk modulus, GPa": 110, "supercell": "96 sites, at least 12.79 Å from their images"}, "values": {"migration barrier, eV": {"r²SCAN": 0.15, "PBEsol": 0.15, "RPBE": 0.06, "optB86b-vdW": 0.11}, "solution energy, eV": {"r²SCAN": 2.96, "PBEsol": 2.57, "RPBE": 2.72, "optB86b-vdW": 2.58}, "highest saddle over the guest's own element, eV": {"r²SCAN": 3.12, "PBEsol": 2.73, "RPBE": 2.77, "optB86b-vdW": 2.69}, "highest saddle over the guest on a host's site, eV": {"r²SCAN": 2.3, "PBEsol": 1.4, "RPBE": 1.8, "optB86b-vdW": 1.48}, "directions": "That barrier is for travel along [0 0 1] or any equivalent.", "migration barrier in all three dimensions, eV": {"r²SCAN": 0.52, "PBEsol": 0.44, "RPBE": 0.34, "optB86b-vdW": 0.39}, "agreement": "r²SCAN, PBEsol, RPBE and optB86b-vdW put the migration barrier from 0.06 to 0.15 eV, a spread of 60% of r²SCAN's value."}, "rates": {"about": "Each is log₁₀ of a rate in s⁻¹, as ν exp(−E/kT) with that functional's energy. ν is 1.3 THz, the frequency in a sine-shaped well of the limiting hop's r²SCAN height, length and mass. That leaves out the entropy and the number of equivalent hops, which can add two or more decades, and an error of 0.1 eV is 0.75 decades at 400 °C. Where the barrier is under a few kT, this law doesn't hold.", "one interstitial's passages over the highest saddle": {"100 °C": {"r²SCAN": 10.1, "PBEsol": 10.0, "RPBE": 11.3, "optB86b-vdW": 10.7}, "400 °C": {"r²SCAN": 11.0, "PBEsol": 11.0, "RPBE": 11.7, "optB86b-vdW": 11.3}, "800 °C": {"r²SCAN": 11.4, "PBEsol": 11.4, "RPBE": 11.9, "optB86b-vdW": 11.6}}}, "the lowest form, in r²SCAN": {"form": "The guest lies off the sites, 1.84 Å from the nearest.", "guest's nearest atoms' distances, Å": {"Hf": [2.27, 2.27, 2.27]}, "guest's moment, μB": 1.32, "relaxation volume, Å³": 14.6, "guest's moment in the other methods, μB": {"PBEsol": 0.0, "RPBE": 0.0, "optB86b-vdW": 0.0}, "atoms around the guest (x y z from it, Å)": "Hf 0.00 2.27 0.00; Hf -1.97 -1.14 0.00; Hf 1.97 -1.14 0.00; Hf -1.57 0.91 -2.48; Hf 0.00 -1.82 -2.48; Hf 1.58 0.91 -2.48; Hf -1.57 0.91 2.49; Hf 1.58 0.91 2.48; Hf 0.00 -1.82 2.48"}, "the highest saddle, in r²SCAN": {"on a hop in which": "the guest moves 2.52 Å", "guest's nearest atoms' distances, Å": {"Hf": [2.38, 2.38, 2.39, 2.65, 2.65, 2.65]}, "guest's moment, μB": 0.0, "relaxation volume, Å³": 15.3, "atoms around the guest (x y z from it, Å)": "Hf 1.92 -1.12 0.84; Hf -0.02 2.23 0.85; Hf -1.93 -1.11 0.85; Hf 1.57 0.90 -1.93; Hf -1.58 0.90 -1.93; Hf 0.00 -1.82 -1.93; Hf 1.60 0.92 3.16; Hf -0.01 -1.86 3.16"}, "path": {"about": "Energies here are r²SCAN's with the quicker settings, over form A, which is the lowest with the final ones. These hops can be repeated without end, and each round advances the guest by 2.52 Å along [0 0 1] on average.", "forms": {"A": {"energy, eV": 0.0, "form": "The guest lies off the sites, 1.84 Å from the nearest."}}, "hops": [{"from": "A", "to": "A", "in which": "the guest moves 2.52 Å", "top, eV": 0.12}]}, "run_times": ["r²SCAN relaxation of the perfect supercell, in our DFT code (96 atoms): 105 s on 16 vCPUs (AMD EPYC).", "r²SCAN single points at the full cutoff, on the fine mesh with a search for lower electronic states, and on the coarse mesh, in our DFT code (96 atoms): 1,486 s on 32 vCPUs (AMD EPYC).", "single points in PBEsol, RPBE, optB86b-vdW, in our DFT code (96 atoms): 652 s on 8 vCPUs (AMD EPYC).", "relaxations of a reference crystal or molecule in each functional, in our DFT code, 4 runs (2 atoms): 9 to 24 s each on 8 vCPUs (AMD EPYC).", "a search for forms and paths with the learned potential PET-MAD-S 1.6, which only proposes structures (97 atoms): 337 s on 8 vCPUs (Intel Xeon).", "a stretch of the search for the lowest path, which is many r²SCAN relaxations and elastic bands, in our DFT code (97 atoms): 740 s on one H100.", "r²SCAN single points at the full cutoff, on the fine mesh with a search for lower electronic states, and on the coarse mesh, in our DFT code, 3 runs (97 atoms): 69 to 78 s each on one H100.", "single points in PBEsol, RPBE, optB86b-vdW, in our DFT code (97 atoms): 69 s on one H100."]}